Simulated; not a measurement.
{"formula": "PuPd5", "space_group": "Cmmm", "property": "Bader charges", "method": {"name": "r²SCAN, with Bader's analysis of the density", "program": "our DFT code", "known_error": "In our tests on over 100 crystals, our DFT code's and VASP's mean charges of an element differed by 0.01 e in the median, and by about 0.3 e at most, in perchlorates, where our DFT code's match a calculation with all the electrons."}, "notes": ["Sites are numbered by element in the order of the structure's list, and are given only where an element's atoms differ by 0.05 e or more.", "A Bader charge is not an oxidation state: in a salt it's usually smaller, and in an alloy it also counts how the atoms share the space.", "Our own script averages the atoms' charges, and gives any maximum of the density on a bond between two like atoms of a non-metal or metalloid to those atoms.", "The values leave out spin–orbit coupling.", "The remaining notes are on the crystal's structure and ground state.", "A partly filled 5f shell has several states in r²SCAN, and a calculation can end in one that is up to 0.1 eV per atom above the lowest, with another gap and another ranking of the magnetic orders. In our tests, r²SCAN's volumes for metals with moments on plutonium ran from 6% too small to 10% too large.", "The ground state's moments on plutonium are the spins alone, without the orbital moments that spin–orbit coupling brings. The real moments on plutonium, and their order, may be quite different, and in many such metals they vanish.", "DFT can miss strong correlation in the 5f bands of plutonium, so the real states at the Fermi level may be quite different.", "r²SCAN can give a metal moments that are too large, or that the real one lacks, and can choose the wrong order."], "caution": "Some of these results are doubtful; see the notes after them.", "values": {"mean_charges_e": null}, "structure": {"cell": {"a": 4.127, "b": 11.792, "c": 4.1}, "sites": [["Pu", "2a", 0, 0, 0], ["Pd", "2c", 0.5, 0, 0.5], ["Pd", "4i", 0, 0.332, 0], ["Pd", "4j", 0, 0.1688, 0.5]], "relaxed_in": "r²SCAN", "starting_structure": "a calculated one from the Alexandria database"}, "ground_state": {"method": "r²SCAN", "program": "our DFT code", "energy_above_hull_meV_per_atom": 0, "magnetic_order": "ferromagnetic", "kind_of_order_is_decided_in_this_method": false}, "notes_on_the_results": {"notes": ["A run for this analysis departs from the ground state's: the energy differs by over 25 meV per atom. So one of the two isn't converged, or they are in different states. For that reason its figures, which follow, don't count as the crystal's values.", "Bader charges, in e, as each element's mean: Pu +1.45 and Pd −0.29.", "Where an element's atoms differ, their charges by site are: Pd1 −0.39, Pd2 −0.27 and Pd3 −0.26.", "The atoms' regions have mean volumes, in Å³, of: Pu 17.1 and Pd 16.5.", "The remaining notes are on the crystal's structure and ground state.", "Spin–orbit coupling takes the ground state's density of states at the Fermi level from 0.63 to 0.42 per eV per atom. So large a change may come from a sharp peak, and is then unreliable.", "Its orders lie further apart than couplings of spins could put them, mostly by their fillings of the 5f orbitals, so the order is in doubt."]}, "run_times": {"this_property": ["Our DFT code, r²SCAN single point with Bader charges (6 atoms, 864 k-points, spin-polarised): 2.7 min on 4 vCPUs (Intel Xeon)."]}}